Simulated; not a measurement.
{"formula": "ZnS", "space_group": "P6_3mc", "property": "point defect", "of": {"defect": "P on S's site", "site": ["S", "2a", 0, 0, 0.1871]}, "method": {"name": "HSE06 supercell at one k-point, with the atoms relaxed from where r²SCAN left them after a search in PBEsol, and corrected for its size, with r²SCAN's changes of energy in a larger supercell of 112 atoms", "program": "VASP 6.6.1, with our DFT code for the band gap and the permittivities, and pydefect 0.10.1 for the correction", "known_error": "Only two deep acceptors' levels were checked, which were 0.06 and 0.13 eV deeper than measured; it binds localised holes less deeply than our study in r²SCAN, by up to 2 eV in the widest gaps; those tests had no larger supercell and no relaxation in the hybrid."}, "notes": ["Only the nearest neighbours are listed, so longer bonds may be left out. An element's sites are numbered in the order in which the structure lists them.", "The remaining notes are on the crystal's structure and ground state.", "The gap in r²SCAN is typically 20 to 30% too narrow, by our tests."], "caution": "Some of these results are doubtful; see the notes after them.", "structure": {"cell": {"a": 3.809, "c": 12.466}, "sites": [["Zn", "2a", 0, 0, 0], ["Zn", "2b", "1/3", "2/3", 0.2499], ["S", "2a", 0, 0, 0.1871], ["S", "2b", "1/3", "2/3", 0.4375]], "relaxed_in": "r²SCAN", "starting_structure": "a measured one from the Crystallography Open Database"}, "values": {"host_band_gap_eV": 3.4, "stable_charges": null, "transition_levels": [{"charges": "+3/+1", "above_valence_band_eV": null, "below_conduction_band_eV": null}, {"charges": "+1/0", "above_valence_band_eV": 0.55, "below_conduction_band_eV": 2.85}, {"charges": "0/-1", "above_valence_band_eV": 0.83, "below_conduction_band_eV": 2.57}]}, "measured": ["Measured on ZnS (phase not stated): defect level above the valence band 550 meV (for P, acceptor)."], "ground_state": {"method": "r²SCAN", "program": "our DFT code", "energy_above_hull_meV_per_atom": 0, "magnetic_order": "none"}, "notes_on_the_results": {"notes": ["Charges from +3 to −1 were calculated, in a supercell of 56 atoms whose images lie 10.1 Å apart. There, at one mean-value k-point, away from Γ, VASP relaxed 45 defect structures with PBEsol, and then, with r²SCAN, the best at each charge that the defect held. A relaxation stops, often at its first step in the second functional, once it is predicted to gain under 4 meV more in the first or 8 meV in the second, and that gain is counted. One that runs out of steps may have up to 50 meV left. The size correction (after Kumagai and Oba) uses a static permittivity of 8.4 to 8.6 by axis. Each of two sites of S had its own search through the charges. The numbers here are for the site S1, on which the defect costs least in r²SCAN, to within 0.05 eV, at a charge of 0.", "VASP then relaxed the perfect cell and six of the defect's structures in HSE06, on the same lattice. The perfect cell's atoms moved by up to 0.01 Å, which gained 0.00 eV, and the defect's structures were given the same moves beforehand. The valence-band top is the perfect cell's highest level, moved by r²SCAN's step from its k-point to the true top, and the gap of 3.4 eV is HSE06's by our DFT code.", "With r²SCAN, VASP also relaxed the states that are stable or nearly so in a larger supercell, of 112 atoms whose images lie 13.2 Å apart, and corrected them likewise. That changed their energies by +0.10 eV at +2, +0.08 eV at +1, +0.12 eV at 0 and +0.01 eV at −1. HSE06 wasn't run in that cell, and its energies at those charges are given the same changes. A still larger cell might move a level by up to as much again, either way.", "The charge +3 wasn't run in the larger supercell, and so has no change. With the nearest other charge's change instead, some of the results would differ. That leaves the list of stable charges and the level (+3/+1) unsettled.", "As the Fermi level rises through the gap, the defect's charge seems to go from +3 to +1, then 0, then −1. (+3/+1) isn't settled, and came out 0.10 eV above the valence-band top and 3.31 eV below the conduction-band bottom. It takes more than one electron at once, but there the charge +2 lies 0.02 eV higher, so near that a negative U isn't shown. (+1/0) lies 0.55 eV above the valence-band top and 2.85 eV below the conduction-band bottom. (0/−1) lies 0.83 eV above the valence-band top and 2.57 eV below the conduction-band bottom.", "Counting from the valence-band top, the study from r²SCAN's energies, in the same gap, has (+2/+1) at 0.11 eV; (+1/0) unsettled at 0.24 eV; (0/−1) at 0.96 eV. That study's energy at a charge of 0 isn't plain r²SCAN's, whose self-interaction tends to spread a carrier. The trapped hole's energy is taken from its orbital, as calculated in the same structure without that carrier.", "At a charge of −1, it has 4 Zn at 2.27 Å, where S had 4 Zn at 2.33 Å. At a charge of 0, with one unpaired electron and 43% of the atoms' spin on one P, it has 4 Zn at 2.30 to 2.43 Å, where S had 4 Zn at 2.33 Å. At a charge of +1, it has 1 S at 2.21 Å and 3 Zn at 2.29 to 2.34 Å, where S had 4 Zn at 2.33 Å (of which 1 Zn is now 3.44 Å away), and lies 0.8 Å off the site, and one S atom has moved 0.9 Å towards the defect's site. At a charge of +3, it has 2 S at 2.14 Å and 2 Zn at 2.30 to 2.44 Å, where S had 4 Zn at 2.33 Å (of which 2 Zn are now 3.25 to 4.27 Å away), and lies 1.5 Å off the site, and one S atom has moved 0.8 Å towards the defect's site.", "The defect's own relaxation in HSE06 gained 0.97 eV at +3, 0.04 eV at +2, 0.02 eV at +1, 0.01 eV at 0 and 0.02 eV at −1. With self-interaction taken out, the study in r²SCAN traps a hole 0.96 eV from the valence-band top, at a charge of 0. Methods can differ by half an eV or more on such a carrier, even on one structure.", "No figures are given for its capture of an electron at a charge of 0, since the larger supercell changed the energies of the two charges, but the atoms' relaxation between them was calculated only in the smaller one.", "That near the valence-band top, and at so high a charge, (+3/+1) may not lie in the gap at all, given the error of the correction for the cell's size.", "The levels on the other site are only for information, and are from r²SCAN's energies in the first supercell, counted from HSE06's valence-band top. On S2 it costs 0.02 eV more in mid-gap, and has (+3/+1) at 0.08 eV; (+1/0) unsettled at 0.18 eV; (0/−1) at 1.09 eV, though not all of that is settled.", "HSE06 often makes so wide a gap too narrow, by a few tenths of an eV or, in the widest, by over 2 eV, so levels may lie further from one edge or both than is given, and one just inside the true gap may be missed.", "Another form of this crystal is 1 meV per atom lower, so this one may be unstable to a distortion that this supercell can't hold."]}, "run_times": {"this_property": ["Our DFT code, r²SCAN single point (8 atoms, 72 k-points): 7 s on 4 vCPUs (AMD EPYC).", "Our DFT code, HSE06 single point (8 atoms, 72 k-points): 16 s on 16 vCPUs (AMD EPYC).", "Our DFT code, r²SCAN single point with band energies (8 atoms, 192 k-points, bands at 4 k-points): 6 s on 4 vCPUs (AMD EPYC).", "Our DFT code, r²SCAN DFPT Γ-point phonons, permittivity and Born charges with their ground state (8 atoms, 147 k-points, further k-points of its own for the field's response): 23 s on 16 vCPUs (AMD EPYC).", "pydefect, finite-size charge corrections, 67 runs: 2 to 3 s each on 4 vCPUs, summing to 2.7 min.", "Its runs, timed or not, include those on the perfect crystal, and the semilocal search for the defect's structures."]}}